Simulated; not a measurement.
{"material": "amorphous SiO₂/largely crystalline HfO₂ with an oxide layer of 75% B and 25% In", "family": "dipole layers between amorphous silica and largely crystalline hafnia", "design": {"dopant": "B", "codopant": "In", "share": 25}, "added_cations_1e14_per_cm2": {"B": 5.44, "In": 1.81}, "method": "Learned potentials made this structure. NEP89 quenched the two films, and PET-MAD relaxed them, and then, with every mass set to 25 u, melted the middle of the stack at 5000 K, held it at 3200 K for 4.5 ps, cooled it to 1400 K in 9 ps and then to 100 K, and relaxed it. r²SCAN at 500 eV (PAW, Γ point, dipole correction) then relaxed it for up to 12 steps, towards 0.12 eV/Å. Atoms tagged 0 stayed where the potentials put them, and those tagged 2 moved as one body. The undoped stacks' and crystalline oxides' values were calculated beforehand in the DFT code, with the same PAW files. A threshold shift is the vacuum step of a blank, which is the same stack with a layer of HfO₂, less this stack's.", "check_against_measurements": "This method missed its check: for six elements, differences between mean shifts were 0.32 V off, where 0.25 was allowed and predicting no change gives 0.44. That supports a large change's direction, and not its size. The other quantities are unchecked. No measured shift was compared for B. No measured shift was compared for In.", "limits": "There is no silicon channel, gate metal or fixed charge, and the layer was put at the interface by hand. The potentials have no explicit long-range electrostatics. PET-MAD's energies favour large dipoles more than r²SCAN's do, so it probably exaggerates differences between layers. The slab's free faces can set its gap. The melt's height is fixed by an assumed volume for each oxide, which the added thickness mostly repeats.", "note": "This is one small glass. Its step scatters from glass to glass by 0.6 to 1.2 V, depending on the layer, so only the mean of many is a prediction. A state's shares are as the DFT code divides it among the atoms, and another division would give other shares.", "zero_of_the_shifts": "The blank only adds HfO₂ to HfO₂, which should shift nothing, yet its vacuum step lies 0.26 ± 0.05 V from that of the stack with no layer, for an unknown cause. So the zero of these shifts is unsure by about that much, and those from the blank were mostly more negative than the measured ones. This layer's mean shift is negative from the blank and positive from the stack with no layer, so the calculation doesn't show which way it moves a threshold.", "threshold_shift_of_all_cells_V": {"mean": -0.153, "standard_error": 0.076, "cells": 126, "mean_from_the_stack_with_no_layer": 0.111}, "r2SCAN": {"vacuum_step_hafnia_less_silica_eV": -2.289, "slab_gap_eV": 3.579, "highest_filled_state_shares": {"O": 0.93, "Si": 0.0, "Hf": 0.03, "In": 0.02, "B": 0.01}, "lowest_empty_state_shares": {"O": 0.38, "Si": 0.0, "Hf": 0.61, "In": 0.0, "B": 0.0}, "threshold_shift_V": 0.344, "largest_force_left_eV_per_angstrom": 0.097, "dopants": {"B": {"effective_coordination_number": 2.92, "oxygen_bond_angstrom": 1.374, "share_of_its_oxygens_on_Si": 0.18, "share_of_its_oxygens_on_Hf": 0.71}, "In": {"effective_coordination_number": 5.21, "oxygen_bond_angstrom": 2.154, "share_of_its_oxygens_on_Si": 0.17, "share_of_its_oxygens_on_Hf": 0.67}}, "Si_O_Si_bridges": 44, "oxygens_on_one_Si": 8, "O_O_bonds": 0}, "structure_from_the_learned_potentials": {"cell_angstrom": [10.5, 10.5, 29.0], "elements": "O O O O O Si Si O Si Si Si Si O O O O O O Si O O O Si O Si Si O Si Si O O O O O O Si O O O O Si O O O O Si Si Si O O O Si Si Si O O O O O O O Si O O O Si O O Si Si O O Hf Hf O Hf Hf O Hf O O O O O Hf O O O O Hf O O Hf Hf Hf Hf Hf O Hf O O Hf Hf O O O O O O O O Hf O O Hf O Hf O O O O O Hf O O Hf O O O O O Hf O O O O Hf O Hf O O O Hf O In O O O B In O O B B B O O O O B O O O B", "tags": "11100010101011010011110001001100010111001110101101010011110111000111000021212112221112111112212111112221211122222222222121111112212221112112122211111111111111111111", "positions_angstrom": [[7.305, 0.617, 9.909], [1.358, 7.765, 9.919], [1.403, 8.102, 14.499], [3.056, 2.138, 5.372], [9.836, 2.84, 7.665], [6.588, 8.017, 8.621], [9.211, 5.78, 12.277], [6.633, 6.939, 7.417], [2.824, 8.248, 9.434], [5.746, 5.693, 6.929], [5.398, 3.345, 11.339], [9.728, 3.36, 6.11], [9.346, 9.588, 10.473], [3.59, 2.715, 14.773], [7.892, 8.933, 8.467], [2.647, 0.525, 10.989], [4.562, 0.267, 6.539], [6.863, 2.815, 7.605], [6.242, 6.364, 11.395], [1.434, 2.663, 11.837], [6.543, 2.348, 11.936], [6.47, 7.285, 10.069], [1.737, 2.535, 6.206], [1.404, 1.349, 7.282], [3.181, 6.99, 6.785], [0.708, 6.29, 10.084], [0.522, 5.616, 8.614], [4.098, 9.515, 7.406], [9.348, 10.027, 12.024], [4.109, 7.826, 14.486], [2.936, 9.624, 8.557], [5.341, 8.984, 8.295], [10.031, 4.957, 6.235], [0.175, 0.449, 12.169], [1.696, 6.51, 6.384], [1.215, 1.233, 11.191], [3.684, 8.602, 10.747], [6.42, 7.548, 14.188], [3.284, 7.019, 8.419], [5.412, 4.876, 8.291], [3.728, 9.981, 11.621], [0.533, 1.561, 9.766], [5.776, 4.871, 11.043], [1.871, 3.975, 6.974], [4.042, 3.286, 12.183], [6.883, 3.196, 6.01], [1.114, 4.19, 12.105], [3.487, 3.838, 13.617], [3.531, 8.483, 6.283], [1.997, 4.512, 13.414], [0.426, 2.668, 5.25], [2.843, 8.911, 14.474], [5.512, 3.273, 8.405], [0.095, 1.511, 8.237], [9.897, 6.572, 11.028], [7.659, 6.043, 12.127], [1.581, 5.205, 10.919], [9.987, 4.352, 12.28], [6.562, 4.777, 5.88], [5.266, 0.047, 11.603], [7.912, 0.212, 12.381], [8.489, 10.191, 9.244], [9.449, 0.382, 8.139], [4.343, 6.039, 6.205], [8.344, 2.953, 5.402], [6.715, 0.8, 11.445], [5.239, 2.707, 9.862], [5.105, 7.035, 12.335], [0.892, 5.282, 7.075], [4.426, 1.811, 6.163], [4.299, 2.592, 7.586], [5.72, 2.302, 5.315], [7.537, 1.82, 23.32], [7.595, 3.117, 19.638], [2.284, 0.677, 23.74], [0.398, 8.516, 19.524], [4.036, 1.827, 23.32], [5.815, 9.637, 20.127], [9.976, 8.093, 14.709], [2.281, 5.93, 23.748], [0.534, 3.08, 21.741], [9.284, 8.37, 23.689], [5.882, 7.01, 20.211], [0.558, 10.021, 18.149], [5.709, 5.747, 18.612], [5.789, 0.676, 23.743], [5.321, 5.809, 16.624], [9.472, 6.154, 13.945], [0.931, 1.966, 16.836], [4.386, 2.493, 19.413], [6.361, 7.696, 18.05], [0.531, 5.606, 21.933], [4.032, 7.08, 23.317], [9.581, 0.875, 17.374], [9.284, 9.738, 22.211], [2.356, 5.283, 18.354], [9.471, 5.541, 18.297], [4.236, 4.041, 18.149], [0.64, 2.757, 19.75], [7.587, 4.709, 18.288], [9.282, 5.928, 23.75], [0.533, 1.823, 23.32], [5.785, 9.741, 22.215], [5.806, 4.172, 20.115], [5.784, 5.932, 23.747], [2.292, 9.064, 20.079], [8.49, 4.16, 14.91], [9.368, 1.852, 19.164], [7.536, 0.355, 21.922], [5.783, 3.119, 23.695], [9.285, 3.115, 23.703], [2.283, 9.744, 22.211], [2.281, 8.371, 23.683], [0.533, 8.332, 21.73], [7.534, 7.077, 23.32], [0.533, 0.358, 21.925], [9.284, 4.487, 22.228], [7.543, 3.078, 21.741], [5.78, 8.373, 23.689], [4.055, 9.587, 18.051], [4.035, 8.332, 21.731], [2.101, 4.321, 20.054], [4.723, 3.924, 15.967], [9.45, 4.302, 20.071], [9.254, 9.518, 20.166], [7.43, 8.498, 19.593], [2.769, 9.919, 15.689], [7.539, 8.327, 21.733], [4.033, 5.605, 21.934], [2.337, 1.764, 19.34], [4.037, 0.358, 21.927], [5.784, 4.493, 22.225], [2.286, 3.118, 23.695], [9.474, 8.766, 13.01], [6.523, 3.184, 15.816], [8.227, 9.8, 17.756], [0.532, 7.079, 23.317], [8.619, 2.297, 16.422], [4.259, 8.376, 19.655], [9.283, 0.672, 23.741], [0.883, 6.654, 18.55], [7.536, 5.604, 21.934], [2.281, 4.491, 22.224], [4.036, 3.08, 21.738], [5.921, 7.965, 16.082], [9.685, 5.77, 16.254], [6.219, 1.781, 19.326], [3.139, 9.696, 13.083], [5.207, 7.428, 13.646], [2.367, 0.365, 17.443], [5.744, 10.067, 16.423], [4.484, 4.948, 14.257], [8.59, 9.21, 16.576], [1.21, 3.3, 16.973], [9.198, 5.281, 15.087], [3.725, 6.629, 18.748], [4.358, 1.329, 17.531], [0.438, 3.937, 18.013], [9.03, 7.211, 19.192], [4.857, 10.499, 17.292], [8.302, 8.007, 16.076], [9.574, 9.901, 15.82], [2.207, 4.13, 16.597], [7.857, 3.2, 15.732]]}, "structure_after_r2SCAN": {"cell_angstrom": [10.5, 10.5, 29.0], "elements": "O O O O O Si Si O Si Si Si Si O O O O O O Si O O O Si O Si Si O Si Si O O O O O O Si O O O O Si O O O O Si Si Si O O O Si Si Si O O O O O O O Si O O O Si O O Si Si O O Hf Hf O Hf Hf O Hf O O O O O Hf O O O O Hf O O Hf Hf Hf Hf Hf O Hf O O Hf Hf O O O O O O O O Hf O O Hf O Hf O O O O O Hf O O Hf O O O O O Hf O O O O Hf O Hf O O O Hf O In O O O B In O O B B B O O O O B O O O B", "tags": "11100010101011010011110001001100010111001110101101010011110111000111000021212112221112111112212111112221211122222222222121111112212221112112122211111111111111111111", "positions_angstrom": [[7.404, 0.619, 9.92], [1.418, 7.794, 9.926], [1.894, 8.344, 14.737], [3.056, 2.138, 5.372], [9.836, 2.84, 7.665], [6.588, 8.017, 8.621], [9.472, 5.875, 12.344], [6.633, 6.939, 7.417], [2.88, 8.262, 9.446], [5.746, 5.693, 6.929], [5.614, 3.399, 11.348], [9.728, 3.36, 6.11], [9.446, 9.595, 10.486], [4.167, 2.903, 14.912], [7.892, 8.933, 8.467], [2.728, 0.552, 10.965], [4.562, 0.267, 6.539], [6.863, 2.815, 7.605], [6.5, 6.414, 11.454], [1.673, 2.771, 11.773], [6.75, 2.371, 11.896], [6.602, 7.301, 10.088], [1.737, 2.535, 6.206], [1.404, 1.349, 7.282], [3.181, 6.99, 6.785], [0.824, 6.297, 10.064], [0.522, 5.616, 8.614], [4.098, 9.515, 7.406], [9.512, 10.105, 12.023], [4.603, 8.104, 14.562], [2.936, 9.624, 8.557], [5.341, 8.984, 8.295], [10.031, 4.957, 6.235], [0.248, 0.651, 12.125], [1.696, 6.51, 6.384], [1.335, 1.351, 11.144], [3.763, 8.634, 10.75], [6.893, 7.897, 14.142], [3.284, 7.019, 8.419], [5.412, 4.876, 8.291], [3.847, 10.042, 11.584], [0.592, 1.64, 9.745], [6.044, 4.919, 11.089], [1.871, 3.975, 6.974], [4.322, 3.38, 12.284], [6.883, 3.196, 6.01], [1.411, 4.281, 12.171], [3.887, 3.977, 13.731], [3.531, 8.483, 6.283], [2.342, 4.534, 13.485], [0.426, 2.668, 5.25], [3.316, 9.148, 14.56], [5.512, 3.273, 8.405], [0.095, 1.511, 8.237], [10.02, 6.574, 10.999], [7.901, 6.085, 12.243], [1.774, 5.307, 10.951], [10.295, 4.473, 12.443], [6.562, 4.777, 5.88], [5.384, 0.099, 11.567], [8.032, 0.183, 12.395], [8.545, 10.154, 9.257], [9.449, 0.382, 8.139], [4.343, 6.039, 6.205], [8.344, 2.953, 5.402], [6.852, 0.805, 11.452], [5.293, 2.774, 9.896], [5.446, 7.165, 12.43], [0.892, 5.282, 7.075], [4.426, 1.811, 6.163], [4.299, 2.592, 7.586], [5.72, 2.302, 5.315], [8.552, 2.279, 23.288], [8.552, 3.562, 19.585], [3.299, 1.136, 23.707], [1.399, 8.984, 19.493], [5.051, 2.286, 23.288], [6.808, 10.115, 20.121], [10.464, 8.342, 14.78], [3.296, 6.389, 23.715], [1.548, 3.539, 21.709], [10.299, 8.829, 23.657], [6.972, 7.434, 20.164], [1.478, 10.485, 18.124], [6.601, 6.186, 18.551], [6.803, 1.135, 23.711], [6.052, 6.2, 16.609], [9.896, 6.432, 13.918], [1.769, 2.432, 16.85], [5.334, 2.975, 19.451], [6.921, 8.276, 18.059], [1.546, 6.064, 21.901], [5.046, 7.539, 23.285], [10.44, 1.246, 17.422], [10.299, 10.197, 22.178], [3.298, 5.774, 18.356], [10.385, 6.012, 18.264], [5.128, 4.504, 18.202], [1.586, 3.224, 19.72], [8.517, 5.174, 18.239], [10.296, 6.387, 23.718], [1.548, 2.282, 23.288], [6.8, 10.2, 22.182], [6.779, 4.627, 20.088], [6.798, 6.391, 23.714], [3.281, 9.552, 20.034], [9.264, 4.467, 15.129], [10.323, 2.286, 19.21], [8.551, 0.814, 21.89], [6.798, 3.577, 23.662], [10.299, 3.574, 23.67], [3.298, 10.203, 22.179], [3.295, 8.83, 23.651], [1.548, 8.79, 21.698], [8.549, 7.536, 23.287], [1.548, 0.817, 21.892], [10.298, 4.946, 22.196], [8.558, 3.537, 21.709], [6.795, 8.832, 23.657], [4.981, 10.232, 18.062], [5.049, 8.791, 21.699], [3.045, 4.794, 20.031], [5.374, 4.199, 15.991], [10.408, 4.784, 20.034], [10.249, 9.945, 20.142], [8.364, 8.923, 19.568], [3.43, 10.207, 15.729], [8.553, 8.786, 21.701], [5.048, 6.063, 21.902], [3.286, 2.243, 19.314], [5.052, 0.817, 21.895], [6.798, 4.951, 22.193], [3.3, 3.577, 23.662], [9.872, 8.941, 13.069], [7.229, 3.554, 15.887], [9.001, 10.241, 17.835], [1.547, 7.538, 23.284], [9.296, 2.659, 16.666], [5.27, 8.881, 19.568], [10.297, 1.13, 23.708], [1.81, 7.123, 18.521], [8.55, 6.063, 21.901], [3.296, 4.95, 22.191], [5.05, 3.539, 21.706], [6.546, 8.475, 16.036], [10.408, 6.338, 16.17], [7.15, 2.243, 19.296], [3.361, 9.815, 13.092], [5.655, 7.676, 13.687], [3.27, 0.88, 17.373], [6.574, 10.606, 16.305], [4.886, 5.142, 14.284], [9.243, 9.674, 16.611], [2.097, 3.755, 16.976], [9.845, 5.657, 15.118], [4.645, 7.056, 18.913], [5.259, 1.937, 17.412], [1.342, 4.433, 17.978], [9.937, 7.703, 19.046], [5.763, 11.099, 17.217], [8.811, 8.501, 16.108], [10.269, 10.272, 15.862], [3.136, 4.55, 16.621], [8.562, 3.544, 15.914]]}, "run_times": ["melt and quench of 2 cells with the learned potential PET-MAD, 64 runs (164 atoms): 2,029 to 5,369 s each on 4 vCPUs (AMD EPYC, Intel Xeon).", "r²SCAN relaxation, 127 runs (164 atoms): 110 to 740 s each on 16 vCPUs (AMD EPYC, Intel Xeon).", "HSE06 single point, 4 runs (164 atoms): 589 to 679 s each on 16 vCPUs (AMD EPYC)."]}